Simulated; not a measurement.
{"formula": "C24H24N10O2Pd", "space_group": "P-1", "property": "Bader charges", "method": {"name": "r²SCAN+rVV10, with Bader's analysis of the density", "program": "our DFT code", "known_error": "In our tests on over 100 crystals, our DFT code's and VASP's mean charges of an element differed by 0.01 e in the median, and by about 0.3 e at most, in perchlorates, where our DFT code's match a calculation with all the electrons."}, "notes": ["Sites are numbered by element in the order of the structure's list, and are given only where an element's atoms differ by 0.05 e or more.", "A Bader charge is not an oxidation state: in a salt it's usually smaller, and in an alloy it also counts how the atoms share the space.", "Our own script averages the atoms' charges, and gives any maximum of the density on a bond between two like atoms of a non-metal or metalloid to those atoms."], "caution": "The crystal's structure or ground state is in some doubt; see the notes after the results.", "structure": {"cell": {"a": 7.714, "b": 8.441, "c": 9.618, "alpha": 74.18, "beta": 70.87, "gamma": 87.4}, "sites": [["Pd", "1a", 0, 0, 0], ["C", "2i", 0.1734, 0.7389, 0.4507], ["C", "2i", 0.1925, 0.9791, 0.2237], ["C", "2i", 0.2117, 0.9062, 0.377], ["C", "2i", 0.2321, 0.5761, 0.1007], ["C", "2i", 0.2455, 0.4493, 0.223], ["C", "2i", 0.245, 0.7629, 0.6575], ["C", "2i", 0.2729, 0.0029, 0.4498], ["C", "2i", 0.2855, 0.9308, 0.5938], ["C", "2i", 0.3323, 0.1752, 0.9883], ["C", "2i", 0.3688, 0.7007, 0.0321], ["C", "2i", 0.486, 0.3032, 0.9109], ["C", "2i", 0.4884, 0.4336, 0.7845], ["O", "2i", 0.2246, 0.3331, 0.6004], ["N", "2i", 0.0563, 0.9248, 0.1939], ["N", "2i", 0.1926, 0.6674, 0.5867], ["N", "2i", 0.2229, 0.1518, 0.9152], ["N", "2i", 0.3218, 0.0968, 0.1323], ["N", "2i", 0.382, 0.4447, 0.2808], ["H", "2i", 0.0301, 0.1636, 0.7186], ["H", "2i", 0.1153, 0.5777, 0.0611], ["H", "2i", 0.1287, 0.6582, 0.3972], ["H", "2i", 0.1427, 0.3486, 0.2781], ["H", "2i", 0.1987, 0.4463, 0.6094], ["H", "2i", 0.2568, 0.2188, 0.8035], ["H", "2i", 0.2568, 0.7018, 0.7687], ["H", "2i", 0.2984, 0.3516, 0.4918], ["H", "2i", 0.3107, 0.1321, 0.3925], ["H", "2i", 0.3281, 1.0027, 0.6556], ["H", "2i", 0.3658, 0.8025, 0.9359], ["H", "2i", 0.3812, 0.4421, 0.7332]], "relaxed_in": "r²SCAN+rVV10", "starting_structure": "a measured one from the Crystallography Open Database"}, "values": {"mean_charges_e": {"Pd": 0.83, "C": 0.38, "O": -1.27, "N": -1.3, "H": 0.23}, "charges_of_unlike_sites_e": {"C1": 0.55, "C2": 1.26, "C3": -0.02, "C4": -0.03, "C5": 0.54, "C6": 0.55, "C7": -0.03, "C8": -0.01, "C9": 1.25, "C10": -0.02, "C11": -0.01, "C12": 0.55, "N1": -1.26, "N2": -1.33, "N3": -1.26, "N4": -1.33, "N5": -1.33, "H1": 0.46, "H2": 0.06, "H3": 0.08, "H4": 0.08, "H5": 0.61, "H6": 0.45, "H7": 0.06, "H8": 0.61, "H9": 0.11, "H10": 0.08, "H11": 0.11, "H12": 0.08}, "mean_basin_volumes_Å3": {"Pd": 20.4, "C": 9.6, "O": 19.1, "N": 15.0, "H": 5.0}}, "ground_state": {"method": "r²SCAN+rVV10", "program": "our DFT code", "energy_above_hull_meV_per_atom": 188, "magnetic_order": "none"}, "notes_on_the_results": {"notes": ["The remaining notes are on the crystal's structure and ground state.", "In our tests on crystals of molecules, so narrow a gap in r²SCAN+rVV10 was typically 25 to 40% narrower than HSE06's."]}, "run_times": {"this_property": ["Our DFT code, r²SCAN+rVV10 single point with Bader charges (61 atoms, 80 k-points): 32 s on 16 vCPUs (AMD EPYC)."]}}